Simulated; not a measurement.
{"formula": "Y2NiTiO6", "space_group": "P2_1/c", "property": "magnetic ground state among collinear orders", "method": {"name": "r²SCAN+U (U = 2.4 eV on Ni and 1.4 eV on Ti)", "program": "dft", "known_error": "On oxides and halides with a U in our tests, it told rightly whether a magnet has a net moment or is an antiferromagnet in 158 of 184, missed measured ordered moments by 0.3 μB on average, and gave an order to 10 of 11 that really have none. Its competing phases and elements may have used any of our builds. Put on one zero, their energies agreed within 0.13 meV per atom in nine of ten, but about one magnetic run in fifty ended in another state."}, "notes": ["The moments are spins alone, and a site's is that within a sphere whose radius is about 0.4 of its atom's shortest bond.", "A label such as O1 counts that element's sites, in the structure's order.", "In our tests on oxides of divalent Mn or Ni, the gap in r²SCAN with a U was mostly too narrow, by up to 1.8 eV."], "caution": "Some of these results are doubtful; see the notes after them.", "structure": {"cell": {"a": 5.277, "b": 5.607, "c": 9.194, "beta": 124.26}, "sites": [["Y", "4e", 0.2286, 0.0702, 0.7481], ["Ni", "2a", 0, 0, 0], ["Ti", "2d", 0.5, 0, 0.5], ["O", "4e", 0.1441, 0.1868, 0.4451], ["O", "4e", 0.256, 0.7047, 0.4388], ["O", "4e", 0.3707, 0.0422, 0.2562]], "relaxed_in": "r²SCAN+U (U = 2.4 eV on Ni and 1.4 eV on Ti)", "starting_structure": "a calculated one from the Alexandria database"}, "values": {"magnetic_order": "antiferromagnetic", "kind_of_order_is_decided_in_this_method": true, "net_moment_μB_per_formula_unit": 0.0, "site_moments_μB": {"Ni": [1.69, -1.69], "O1": [0.03, -0.03], "O2": [0.04, -0.04], "O3": [0.03, -0.03]}, "list_of_orders": [{"order": "the ground state's order (spins opposed in all of the Ni–Ni pairs at 5.28 Å, all at 5.38 Å, none at 5.43 Å and none at 5.61 Å)", "energy_meV_per_magnetic_atom": -4.6}, {"order": "spins opposed in all of the Ni–Ni pairs at 5.28 Å, none at 5.38 Å, all at 5.43 Å and none at 5.61 Å", "energy_meV_per_magnetic_atom": -4.3}, {"order": "spins opposed in all of the Ni–Ni pairs at 5.28 Å, half at 5.38 Å, half at 5.43 Å and none at 5.61 Å", "energy_meV_per_magnetic_atom": -3.4}, {"order": "spins opposed in none of the Ni–Ni pairs at 5.28 Å, half at 5.38 Å, half at 5.43 Å and all at 5.61 Å", "energy_meV_per_magnetic_atom": -2.6}, {"order": "parallel spins", "energy_meV_per_magnetic_atom": 0}]}, "ground_state": {"method": "r²SCAN+U", "program": "dft", "energy_above_hull_meV_per_atom": 0}, "notes_on_the_results": {"notes": ["By their coarse meshes of k-points, the list's energies can be several meV off.", "Spins are opposed in all of the Ni–Ni pairs at 5.28 Å and in all at 5.38 Å. The spins form alternating (1 0 −2) layers, 4.3 Å apart.", "This is the lowest state found from nine collinear starts. The list's distances and energies, per Ni, are from rougher runs with fewer k-points, on the structure relaxed from parallel spins. With the full k-points, and relaxed only where that promised a gain, this state lies 4.5 meV per Ni below parallel spins. Relaxing this order promised next to no gain, so its structure is the one to which the parallel start relaxed. The list leaves out further states, from −1.3 up."]}}